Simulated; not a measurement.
{"material": "Al0.67Sc0.33N with Zn on 8.33% of the cation sites and Ti on 8.33% of the cation sites, stress-free", "series": ["Wurtzites with 4 Zn on cation sites and 4 Ti on cation sites, in a cell of 48 formula units, stress-free: the host changes", "Al0.67Sc0.33N with 4 X on cation sites and 4 Ti on cation sites, in a cell of 48 formula units, stress-free: the element X changes", "Al0.67Sc0.33N with n Zn on cation sites and n Ti on cation sites, in a cell of 48 formula units, stress-free: the number n changes", "Al0.67Sc0.33N with 4 Zn on cation sites and 4 X on cation sites, in a cell of 48 formula units, stress-free: the element X changes"], "method": "Plane-wave PAW DFT in our DFT code, with static nuclei, in a neutral periodic cell of 48 formula units, Al24Sc16Ti4Zn4N48. Structures were searched with the learned potential PET-MAD, which also proposed the steps, and relaxed on r²SCAN+rVV10's forces at the k-point (¼, ¼, ¼). Values in r²SCAN, PBEsol and LDA are each relaxed again in that functional, on its own lattice, and HSE06's are single points on the r²SCAN+rVV10 structures. Energies, gaps and charges are taken on four k-points that include Γ, after a search for lower electronic states, which also tries spin in the main method, and in the others if the gap is narrow. A gap is between the last filled and the first empty level there, a defect's included. The smooth cutoff is centred at 570 eV, or 510 eV in HSE06. The cell's size and c/a are free, and it keeps its hexagonal shape. The cations are in one fixed quasi-random arrangement. Coordinations are Hoppe's effective ones, with their weighted bond lengths. The dopants' and vacancies' sites aren't searched again in the reversed state, so it can differ in energy. Uniform reversal is a climbing elastic band on which the columns of atoms along c are held in step. The atoms are otherwise free. A barrier is its top over the starting state. That top wasn't tested for a second unstable direction, so a lower way may lie beside it. The polarisation is half the charge that a reversal moves along c, by Berry phases. Those phases, and the images' and the reversed state's energies, are at (¼, ¼, ¼). The steepest slope is the field along c at which the band's own path would run downhill throughout. Nothing is relaxed in a field, so it only estimates the intrinsic coercive field. Real films switch by nuclei and moving walls, at lower fields. The free path holds no atoms, and its barrier depends on the cell's size. It was searched with PET-MAD, on which its way between the saddles rests. The other methods have only the saddle that is highest in the main one.", "known_errors": ["The checks against measurements give mean differences, for r²SCAN+rVV10 unless another method is named. Our marks were set beforehand. A value's is in brackets, and changes between compositions or stresses have to be within 50% of their size, with 80% going the right way.", "The polarisation, against the remanent one of AlScN, AlBN, AlYN, AlGdN, GaScN and ZnMgO films: 7% off on 15 values (mark 10%); the changes are 37% off; 6 of 6 go the right way. This met our marks.", "The steepest slope of a uniform reversal's energy against its polarisation, in stress-free cells, against alloy films' coercive fields: 4.0 times as large on 9 values (mark 50%). This missed our marks. In clamped AlScN it's 6 times. Films switch by nuclei and moving walls.", "That slope's relative changes, against those of coercive fields: the changes are 39% off; 12 of 14 go the right way. This met our marks.", "Barriers have no measured values. Other dopants weren't checked, nor the effects of vacancies.", "VASP's r²SCAN+rVV10 differs by 1% on 6 barriers (of 228 meV per formula unit on average).", "In undoped crystals, on 24 barriers (of 409 meV per formula unit on average), the differences from the RPA are 3% for r²SCAN+rVV10, 4% for r²SCAN, 8% for PBEsol, 4% for LDA and 2% for HSE06.", "The free path is searched twice, the second time harder, and the lower sound one is kept. ", "Our DFT code warns that the Berry phases' mesh is coarse, but 2×2×4 k-points changed 7 polarisations by 0.2% at most.", "Another quasi-random arrangement of the dopants changed 12 uniform barriers by 4% on average, and 19 meV per formula unit at most."], "starting_state": {"r²SCAN+rVV10": {"a_A": 3.304, "c_A": 4.968, "c_over_a": 1.503, "mean_u": 0.4007, "least_and_most_buckling_of_a_column_A": [0.31, 0.62], "volume_per_cation_site_A3": 23.49, "by_element": {"Al": {"coordination": 3.9, "bond_A": 1.903, "bader_charge_e": 2.49}, "Sc": {"coordination": 4.0, "bond_A": 2.08, "bader_charge_e": 1.88}, "Ti": {"coordination": 3.9, "bond_A": 1.934, "bader_charge_e": 2.03}, "Zn": {"coordination": 3.9, "bond_A": 2.051, "bader_charge_e": 1.09}, "N": {"coordination": 3.7, "bond_A": 1.958, "bader_charge_e": -2.13}}}, "gap_eV": {"r²SCAN+rVV10": 2.0, "HSE06": 2.89}}, "uniform_reversal": {"by the layered hexagonal structure": {"motion": "Each buckled layer flattens, and buckles the other way.", "barrier_meV_per_formula_unit": {"r²SCAN+rVV10": 46.7, "r²SCAN": 56.4, "PBEsol": 23.1, "LDA": 13.5, "HSE06": 47.5}, "polarisation_uC_per_cm2": {"r²SCAN+rVV10": 102.2, "r²SCAN": 104.2, "PBEsol": 96.6, "LDA": 88.3}, "steepest_slope_as_a_field_there_and_back_MV_per_cm": {"r²SCAN+rVV10": [7.1, 6.2], "r²SCAN": [8.2, 7.3], "PBEsol": [4.0, 3.0], "LDA": [3.0, 1.5]}, "reversed_state's_energy_meV_per_formula_unit": {"r²SCAN+rVV10": 10.7, "r²SCAN": 10.8, "PBEsol": 9.9, "LDA": 8.9}, "r²SCAN+rVV10": {"anions'_mean_travel_against_the_cations_A": 0.974, "effective_charge_of_an_anion_over_that_travel_e": -3.07, "images": {"charge_switched_uC_per_cm2": [0.0, 6.9, 16.2, 29.3, 47.3, 71.6, 101.2, 136.5, 158.1, 174.7, 186.9, 196.7, 204.3], "energy_meV_per_formula_unit": [0.0, 3.3, 12.3, 25.4, 37.5, 42.4, 42.0, 45.9, 42.1, 32.8, 22.3, 13.9, 10.7], "largest_force_left_eV_per_A": 0.04}}, "top": {"r²SCAN+rVV10": {"a_A": 3.433, "c_A": 4.415, "c_over_a": 1.286, "mean_u": 0.5292, "least_and_most_buckling_of_a_column_A": [-0.17, -0.08], "volume_per_cation_site_A3": 22.52, "by_element": {"Al": {"coordination": 4.2, "bond_A": 1.949, "bader_charge_e": 2.5}, "Sc": {"coordination": 4.7, "bond_A": 2.113, "bader_charge_e": 1.88}, "Ti": {"coordination": 4.4, "bond_A": 1.981, "bader_charge_e": 2.06}, "Zn": {"coordination": 4.2, "bond_A": 2.078, "bader_charge_e": 1.1}, "N": {"coordination": 4.2, "bond_A": 2.006, "bader_charge_e": -2.14}}}, "gap_eV": {"r²SCAN+rVV10": 1.08, "HSE06": 1.99}}}}, "lowest_free_path_found": {"search": "PET-MAD relaxed 10 paths, towards 1 reversed state. The one that was kept, by its r²SCAN+rVV10 top, began as the route by the layered hexagonal structure, taken as a moving front. It has 3 high summits in PET-MAD, of which r²SCAN+rVV10 refined 2.", "barrier_meV_per_formula_unit": {"r²SCAN+rVV10": 39.1, "r²SCAN": 48.5, "HSE06": 39.6}, "r²SCAN+rVV10": {"barrier_eV_per_cell": 1.88, "barrier_over_the_lowest_uniform_one": 0.84, "columns_at_the_top": {"under a fifth of the way": 0, "on their way": 24, "over four fifths of the way": 0}}, "top": {"r²SCAN+rVV10": {"a_A": 3.442, "c_A": 4.378, "c_over_a": 1.272, "mean_u": 0.5006, "least_and_most_buckling_of_a_column_A": [-0.22, 0.2], "volume_per_cation_site_A3": 22.46, "by_element": {"Al": {"coordination": 4.3, "bond_A": 1.955, "bader_charge_e": 2.51}, "Sc": {"coordination": 4.8, "bond_A": 2.119, "bader_charge_e": 1.88}, "Ti": {"coordination": 4.6, "bond_A": 1.992, "bader_charge_e": 2.06}, "Zn": {"coordination": 4.4, "bond_A": 2.097, "bader_charge_e": 1.11}, "N": {"coordination": 4.3, "bond_A": 2.014, "bader_charge_e": -2.15}}}, "gap_eV": {"r²SCAN+rVV10": 1.0, "HSE06": 1.91}}}, "changes": {"from": "AlN with Sc on 33.3% of the cation sites, stress-free", "the barrier to uniform reversal by the layered hexagonal structure, in meV per formula unit": {"r²SCAN+rVV10": -35.1, "r²SCAN": -34.8, "PBEsol": -29.6, "LDA": -32.5, "HSE06": -32.8, "methods_agree_on_the_sign": "yes"}, "the barrier on the lowest free path found, in meV per formula unit": {"r²SCAN+rVV10": -20.9, "r²SCAN": -9.6, "HSE06": -17.3, "methods_agree_on_the_sign": "yes among these, but there is no value in PBEsol and LDA"}, "the polarisation that reverses by the layered hexagonal structure, in μC/cm²": {"r²SCAN+rVV10": -8.3, "r²SCAN": -7.1, "PBEsol": -11.8, "LDA": -20.3, "methods_agree_on_the_sign": "yes"}}, "r²SCAN+rVV10_structure_at_the_top_by_the_layered_hexagonal_structure": {"cell_A": [[10.298, 0.0, 0.0], [0.0, 11.891, 0.0], [0.0, 0.0, 8.83]], "fractional_positions": {"Al": "0.9983 0.0072 0.9644; 0.1613 0.2479 0.9630; 0.9972 0.1609 0.2106; 0.9970 0.0051 0.4659; 0.9927 0.1626 0.7215; 0.1601 0.9270 0.2195; 0.9912 0.5010 0.4580; 0.9945 0.6745 0.7220; 0.1597 0.9241 0.7114; 0.3302 0.1663 0.2131; 0.5006 0.4138 0.2136; 0.5054 0.2521 0.4612; 0.3349 0.4977 0.9653; 0.5044 0.7466 0.9682; 0.5050 0.9174 0.2208; 0.5039 0.7502 0.4643; 0.5081 0.9170 0.7113; 0.8342 0.2434 0.9645; 0.6718 0.1599 0.2347; 0.8331 0.2449 0.4687; 0.6692 0.1588 0.6994; 0.8364 0.9240 0.2333; 0.6672 0.4954 0.4707; 0.8334 0.9232 0.6964", "Sc": "0.1675 0.4105 0.2177; 0.9962 0.5012 0.9792; 0.1633 0.7591 0.9698; 0.1532 0.7540 0.4665; 0.3331 0.9952 0.9720; 0.5086 0.2482 0.9841; 0.3372 0.9990 0.4684; 0.3369 0.1675 0.7265; 0.5103 0.4128 0.7304; 0.3363 0.6692 0.2192; 0.3390 0.4951 0.4730; 0.3340 0.6741 0.7195; 0.6721 0.0003 0.9748; 0.8255 0.4057 0.2177; 0.8333 0.7625 0.9775; 0.6690 0.6645 0.2223", "Ti": "0.1594 0.2436 0.4717; 0.1574 0.4139 0.7190; 0.8347 0.4106 0.7175; 0.6747 0.6741 0.7121", "Zn": "0.9978 0.6752 0.2066; 0.6676 0.9959 0.4624; 0.6688 0.5013 0.9702; 0.8382 0.7501 0.4577", "N": "0.0007 0.0064 0.2355; 0.1612 0.2345 0.2399; 0.9957 0.1656 0.4909; 0.1500 0.4085 0.4870; 0.9973 0.0042 0.7308; 0.1509 0.2505 0.7290; 0.0000 0.1706 0.9765; 0.1747 0.4088 0.9764; 0.9969 0.5031 0.2324; 0.1663 0.7660 0.2288; 0.9944 0.6512 0.5086; 0.1548 0.9303 0.4824; 0.9968 0.4947 0.7326; 0.1579 0.7638 0.7278; 0.9988 0.6685 0.9536; 0.1529 0.9308 0.9853; 0.3355 0.0041 0.2299; 0.4964 0.2476 0.2358; 0.3344 0.1815 0.4828; 0.5113 0.4091 0.4884; 0.3352 0.9916 0.7293; 0.5166 0.2402 0.7351; 0.3205 0.1734 0.9843; 0.4942 0.4216 0.9832; 0.3415 0.4908 0.2337; 0.5027 0.7603 0.2361; 0.3410 0.6706 0.4813; 0.5025 0.9057 0.4847; 0.3219 0.4922 0.7317; 0.5136 0.7567 0.7322; 0.3426 0.6598 0.9759; 0.5004 0.9024 0.9848; 0.6646 0.9994 0.2284; 0.8389 0.2331 0.2424; 0.6664 0.1754 0.4729; 0.8368 0.4099 0.4872; 0.6692 0.0010 0.7307; 0.8301 0.2408 0.7255; 0.6818 0.1711 0.9982; 0.8317 0.4010 0.9747; 0.6556 0.4884 0.2505; 0.8336 0.7635 0.2239; 0.6568 0.6585 0.4875; 0.8445 0.9232 0.4759; 0.6854 0.5036 0.7164; 0.8295 0.7617 0.7307; 0.6606 0.6675 0.9763; 0.8479 0.9315 0.9911"}}, "notes_on_the_results": {"doubts": ["In PBEsol and LDA no saddle was found near the free path's top, so it has no value there."]}, "run_times": ["one route's r²SCAN+rVV10 relaxations and elastic bands in our DFT code, with starts and steps from PET-MAD (96 atoms): 647 s on 8 vCPUs (AMD EPYC 9755).", "a search for paths with PET-MAD, and its r²SCAN+rVV10 saddles in our DFT code, 2 runs (96 atoms): 1,511 to 6,853 s each on 16 vCPUs (Intel Xeon 6975P-C, Intel Xeon Platinum 8488C).", "r²SCAN+rVV10 single points in our DFT code, with a search for lower electronic states and Bader charges (96 atoms): 1,439 s on 8 vCPUs (AMD EPYC 9755).", "the phases, bands and saddle relaxed again in r²SCAN, in our DFT code, with steps from PET-MAD (96 atoms): 853 s on 8 vCPUs (AMD EPYC 9755).", "r²SCAN single points in our DFT code, with a search for lower electronic states (96 atoms): 697 s on 8 vCPUs (AMD EPYC 9755).", "the phases, bands and saddle relaxed again in PBEsol, in our DFT code, with steps from PET-MAD (96 atoms): 590 s on 8 vCPUs (AMD EPYC 9755).", "PBEsol single points in our DFT code, with a search for lower electronic states (96 atoms): 329 s on 8 vCPUs (AMD EPYC 9755).", "the phases, bands and saddle relaxed again in LDA, in our DFT code, with steps from PET-MAD (96 atoms): 663 s on 8 vCPUs (AMD EPYC 9755).", "LDA single points in our DFT code, with a search for lower electronic states (96 atoms): 334 s on 8 vCPUs (AMD EPYC 9755).", "HSE06 single points in our DFT code, with a search for lower electronic states (96 atoms): 111 s on one H100.", "r²SCAN+rVV10 single points in our DFT code, with a search for lower electronic states and Berry phases (96 atoms): 569 s on 8 vCPUs (AMD EPYC 9755).", "r²SCAN single points in our DFT code, with a search for lower electronic states and Berry phases (96 atoms): 550 s on 8 vCPUs (AMD EPYC 9755).", "PBEsol single points in our DFT code, with a search for lower electronic states and Berry phases (96 atoms): 146 s on 8 vCPUs (AMD EPYC 9755).", "LDA single points in our DFT code, with a search for lower electronic states and Berry phases (96 atoms): 117 s on 8 vCPUs (AMD EPYC 9755)."]}